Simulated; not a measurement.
{"formula": "Li3VF6", "space_group": "Pna2_1", "property": "relaxed structure and formation energy", "method": {"name": "r²SCAN+U (U = 1 eV on V)", "program": "dft", "known_error": "On oxides and halides with a U in our tests, it missed measured formation enthalpies by 0.03 eV per atom and volumes by 1% on average. Its competing phases and elements may have used any of our builds. Put on one zero, their energies agreed within 0.13 meV per atom in nine of ten, but about one magnetic run in fifty ended in another state."}, "notes": ["A learned potential took the relaxation's first steps, and DFT finished it. No distortion of lower symmetry was looked for, except any that an order of spins or orbitals brings, so the crystal may be unstable against one.", "The hull is built from a list of measured and predicted phases of these elements, in the same method. Most of those were relaxed by a learned potential and then loosely by DFT, which in a few left the potential's cell as it was.", "The energies of the metals with a U, and of O₂, F₂ and Cl₂, each have a shift that is fitted to measured formation enthalpies.", "In our tests on fluorides of Cr and Co, the method favoured the metal's higher valence by about 0.2 eV per metal atom, which bears on the energy above the hull.", "A label such as Li1 counts that element's sites, in the structure's order.", "The formation energy is relative to bcc Li, V's fitted energy and F₂'s fitted energy.", "In our tests on five chlorides and bromides, the gap in r²SCAN with a U was up to 1.5 eV too narrow. We have tested no fluoride, whose gap may be several eV too narrow.", "r²SCAN+U can choose the wrong magnetic order, or give one to a crystal that really has none."], "caution": "Some of these results are doubtful; see the notes after them.", "structure": {"cell": {"a": 9.477, "b": 8.46, "c": 5.01}, "sites": [["Li", "4a", 0.1014, 0.0559, 0], ["Li", "4a", 0.1246, 0.6351, 0.4931], ["Li", "4a", 0.1496, 0.4473, 0.9959], ["V", "4a", 0.1288, 0.2593, 0.498], ["F", "4a", 0.0097, 0.4191, 0.6779], ["F", "4a", 0.0202, 0.0918, 0.6519], ["F", "4a", 0.0221, 0.2555, 0.1669], ["F", "4a", 0.2311, 0.4389, 0.3495], ["F", "4a", 0.241, 0.2639, 0.82], ["F", "4a", 0.2505, 0.1072, 0.3135]], "relaxed_in": "r²SCAN+U (U = 1 eV on V)", "before_relaxation": {"source": "a calculated one from the Materials Cloud three-dimensional crystals database, as copied in the data set Massive Atomic Diversity", "space_group": "Pna2_1", "cell": {"a": 9.578, "b": 8.415, "c": 5.013}, "sites": [["Li", "4a", 0.1031, 0.0541, 0], ["Li", "4a", 0.1248, 0.6407, 0.4907], ["Li", "4a", 0.1477, 0.45, 0.9942], ["V", "4a", 0.1285, 0.2598, 0.4963], ["F", "4a", 0.0093, 0.4176, 0.6759], ["F", "4a", 0.0229, 0.0922, 0.6494], ["F", "4a", 0.0225, 0.2545, 0.1672], ["F", "4a", 0.2295, 0.439, 0.3509], ["F", "4a", 0.2394, 0.266, 0.8175], ["F", "4a", 0.2499, 0.1099, 0.3117]]}}, "values": {"formation_energy_eV_per_atom": -3.2, "energy_above_hull_meV_per_atom": 0, "band_gap_eV": 1.85, "gap_is_direct": true, "least_direct_gap_eV": 1.85, "density_g_per_cm3": 3.07, "volume_Å3_per_atom": 10.04, "magnetic_order": "ferromagnetic", "kind_of_order_is_decided_in_this_method": false, "net_moment_μB_per_formula_unit": 2.0, "dimensions_of_bonding": 3, "is_polar": true, "nearest_neighbours_Å": {"Li–F": 1.86, "V–F": 1.91}, "neighbours": {"Li1 and Li2": "6 F at 1.86 to 2.38 Å [LiF₆ octahedron, uneven bonds, angles 75 to 115°]", "Li3": "6 F at 1.89 to 2.20 Å [LiF₆ octahedron, uneven bonds, angles 80 to 106°]", "V": "6 F at 1.91 to 1.98 Å [VF₆ octahedron, angles 84 to 96°]", "F1": "1 V at 1.98 Å and 4 Li (1 at 2.08, 2 at 2.09 and 1 at 2.32 Å)", "F2": "2 Li at 1.86 and 1.93 Å and 1 V at 1.91 Å", "F3 and F6": "3 Li at 1.88 to 2.20 Å and 1 V at 1.94 to 1.96 Å", "F4": "3 Li (1 at 1.93, 1 at 2.02 and 1 at 2.07 Å) and 1 V at 1.95 Å", "F5": "3 Li (1 at 1.89, 1 at 1.98 and 1 at 2.38 Å) and 1 V at 1.93 Å"}, "shortest_distances_of_other_pairs_Å": {"Li–Li": 2.68, "Li–V": 2.97}, "lowest_mixture_of_other_formulas": [{"formula": "Li2VF5", "space_group": "C2/c", "share_of_atoms": 0.8, "formation_energy_eV_per_atom": -3.203, "structure_is_from": "the Materials Project"}, {"formula": "LiF", "space_group": "Fm-3m", "share_of_atoms": 0.2, "formation_energy_eV_per_atom": -3.182, "structure_is_from": "the Materials Project"}], "energy_above_that_mixture_meV_per_atom": -1}, "measured": ["Measured on Li3VF6 (C2/c): volume 10.46 Å³/atom (diffraction)."], "notes_on_the_results": {"notes": ["The lowest orders that were compared lie within 1 meV per magnetic atom of each other, so in this method the crystal would order only below about 10 K, if at all, unless other pairs of spins couple more strongly.", "Through its 6 F, Li1 shares a face with 1 Li, edges with 1 Li and 2 V, and corners with 5 Li (Li–F–Li 119 to 130°) and 2 V. Through its 6 F, Li2 shares faces with 2 Li, edges with 2 Li and 1 V, and corners with 4 Li (Li–F–Li 119 to 140°) and 4 V. Through its 6 F, Li3 shares a face with 1 Li, edges with 3 Li and 2 V, and corners with 5 Li (Li–F–Li 122 to 137°) and 2 V. Through its 6 F, V shares edges with 5 Li, and corners with 8 Li.", "Another structure of this formula, a measured one (COD 8103577) in space group C2/c, lies 4 meV per atom below the crystal, which counts as a tie, and its volume is about 2% larger.", "The magnetic order is undecided, since the lowest states are too close to rank with confidence.", "The gap depends on the order: in r²SCAN+U and on the same k-points, another state, with opposed spins and no net moment, has a gap that is 0.06 eV wider.", "Occupations of the d shells' natural orbitals, out of 1 for each spin, with U = 1 eV on V: V, majority 0.99 × 2, 0.21, 0.19, 0.11 and minority 0.18, 0.17, 0.09, 0.07 × 2.", "The electrons with a U may settle in several states, and this is the lowest that a search found in this cell.", "The band gap is direct, at Γ. Both edges of the gap belong to the majority spin. The valence bands are as high at the zone-boundary point k = (0, 0.5, 0.5), to within 0.01 eV. Here k is in the reciprocal axes of the conventional cell."]}, "run_times": {"relaxation_and_ground_state": ["The learned potential PET-OMat, first guess at the structure, which DFT may not use (40 atoms): 8 s on 4 vCPUs (Intel Xeon).", "r²SCAN+U single point, 18 runs (spin-polarised): from 17 s (40 atoms, 24 k-points, light settings) to 2.1 min (40 atoms, 108 k-points) on 16 vCPUs (AMD EPYC), summing to 12 min.", "r²SCAN+U single point, 3 runs (40 atoms, light settings): from 33 s to 41 s (both of those: 16 k-points, spin-polarised) on 4 vCPUs (AMD EPYC), summing to 1.8 min.", "r²SCAN+U search for the lowest filling of the orbitals, 2 runs (40 atoms, 12 k-points, spin-polarised, light settings): 60 s to 11 min each on 4 vCPUs (AMD EPYC).", "r²SCAN+U relaxation (40 atoms, 24 k-points, spin-polarised, 6 steps): 54 s on 16 vCPUs (AMD EPYC).", "r²SCAN+U single point with band energies, 2 runs (40 atoms, 108 k-points, spin-polarised): 48 s (bands at 18 k-points) and 76 s (bands at 55 k-points) on 16 vCPUs (AMD EPYC).", "Together these used 4.8 vCPU-hours."]}}